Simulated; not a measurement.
{"formula": "Na2PbNpI8", "space_group": "P2/m", "property": "Mössbauer parameters", "of": {"nucleus": "237Np"}, "method": {"name": "r²SCAN", "program": "dft", "known_error": "In our tests its isomer shifts missed 6 measured ones by 6 mm/s on average, of a range of 92."}, "notes": ["The parameters are for atoms at rest. They are calculated with harder PAW data than usual. Velocities are for the γ ray of 59.54 keV. They are calculated without the U, on the structure and in the magnetic order that r²SCAN+U gave. The coupling is eQVzz, for the ground level's tabulated quadrupole moment Q of +3886 mb (Stone, IAEA, INDC(NDS)-0833, 2021).", "The isomer shift is against NpAl₂, from the density at the nucleus by a straight line that is fitted to the measured shifts of 6 sites. So few sites, of which only one is in a metal, make the known error itself unsure. The one of Np(VI) was missed by 16 mm/s when it was left out of the fit. We haven't compared this nucleus's calculated couplings with measured ones.", "Spin–orbit coupling is left out, which can move the gradients at and beside Pb, Np and I. In our tests it moved some heavy elements' by next to nothing, and Bi's in Bi₂Se₃ by over half.", "The gradients are those of the magnetic state, whose order, uneven filling of the orbitals or slight distortion can give a site a gradient or an asymmetry that the structure's symmetry forbids.", "The remaining notes are on the crystal's structure and ground state.", "The ground state's moments on neptunium are the spins alone, without the orbital moments that spin–orbit coupling brings. The real moments on neptunium, and their order, may be quite different, or they may vanish.", "r²SCAN+U can choose the wrong magnetic order, or give one to a crystal that really has none."], "caution": "The crystal's structure or ground state is in some doubt; see the notes after the results.", "structure": {"cell": {"a": 7.223, "b": 9.348, "c": 7.692, "beta": 92.76}, "sites": [["Na", "2i", 0, 0.2419, 0], ["Pb", "1g", 0.5, 0, 0.5], ["Np", "1h", 0.5, 0.5, 0.5], ["I", "2m", 0.2406, 0, 0.1592], ["I", "2n", 0.2516, 0.5, 0.1747], ["I", "4o", 0.2644, 0.2692, 0.6524]], "relaxed_in": "r²SCAN+U (U = 1 eV on Np)", "starting_structure": "a calculated one from the Alexandria database"}, "values": {"sites": {"Np": {"isomer_shift_mm_per_s": 3, "quadrupole_coupling_mm_per_s": null}}}, "ground_state": {"method": "r²SCAN+U", "program": "dft", "energy_above_hull_meV_per_atom": 55, "magnetic_order": "antiferromagnetic", "kind_of_order_is_decided_in_this_method": false}, "notes_on_the_results": {"notes": ["At Np the calculation gives a quadrupole coupling eQVzz of +6.19 mm/s, from Vzz = +3.16 at 87° to its shortest bond (to I) and η = 0.25, with Vzz in 10²¹ V/m².", "No quadrupole coupling is given as a value, since the f shell may be partly filled, and this calculation can't be relied on for which of its orbitals are filled.", "No hyperfine field is given, since at Np it usually comes mostly from the 5f electrons' orbital moment, which needs spin–orbit coupling.", "The remaining notes are on the crystal's structure and ground state.", "The magnetic order is undecided, since the lowest states are too close to rank with confidence. The spins lie 7.2 Å or more apart and hardly couple, so they would be paramagnetic at all but the lowest temperatures.", "The gap depends on the order: in r²SCAN+U and on the same k-points, another state, with a net moment of 3.0 μB per formula unit, has a gap that is 0.05 eV narrower.", "The electrons with a U may settle in several states, and this is the lowest that a search found in this cell.", "The ground state's band edges weren't searched for again with spin–orbit coupling, so its gap with that may be too wide."]}, "run_times": {"this_property": ["r²SCAN single point, 2 runs (24 atoms, spin-polarised): 63 s (12 k-points) and 3.4 min (36 k-points) on 16 vCPUs (Intel Xeon).", "r²SCAN single point with electric field gradients (24 atoms, 36 k-points, spin-polarised, 800 eV cutoff): 11 min on 16 vCPUs (Intel Xeon).", "Together these used 4.0 vCPU-hours."]}}